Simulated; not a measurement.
{"formula": "MgZr2Pt2", "space_group": "P4/mbm", "property": "orbital make-up of the electronic states", "method": {"name": "r²SCAN, with Löwdin's projections of the states", "program": "our DFT code", "known_error": "In our tests on 61 crystals, our DFT code and VASP agreed within 0.05 eV on a centre and 1 point on a share nine times in ten, but another choice of orbitals often changes a share by 10 to 60% of itself, and typically moves a centre by 0.1 eV, or by 0.3 for an early metal's d and 0.7 for a metal's p."}, "notes": ["Our DFT code projects the states on free atoms' orbitals, made orthogonal by Löwdin's method, and our own script averages over energy, so counts and shares are approximate.", "A shell's centre is the mean energy of the middle 80% of its filled states, over all its element's atoms, and its marks are the means around their 10% and 90% points. Its count includes its share of the bonds, so a formally empty shell has one too.", "Energies are from the Fermi level, and states are counted down to −12 eV, or −17 for Zr 4d. A shell may have gaps between its marks, so its centre is a mean and needn't be a level. Weight in a distant band can pull a mark far out, and the centre too.", "Densities of states are of both spins, and are converged to about 5%, except beside narrow peaks and in dips. Those at the Fermi level are averaged over about 0.1 eV, so beside a steep edge they take in its tail.", "The rest of the states lies in shells that aren't named, such as most elements' outer s, or in no orbital, as between the atoms. Most metals' empty p shells aren't projected on, so their neighbours' counts and shares take in part of that weight.", "These states are calculated without spin–orbit coupling, which would split Pt 5d."], "values": {"filled_shells": {"Zr 4d": {"electrons_per_atom": 3.1, "centre_eV": -2.53, "lower_mark_eV": -5.2, "upper_mark_eV": -0.3}, "Pt 5d": {"electrons_per_atom": 8.9, "centre_eV": -3.94, "lower_mark_eV": -5.2, "upper_mark_eV": -2.5}}, "states_at_the_fermi_level_per_eV_per_atom": 0.59, "mean_states_per_eV_per_atom_in_ranges_from_the_fermi_level": {"−1.5 to 0 eV": 0.58, "−0.3 to 0 eV": 0.74, "0 to 0.3 eV": 0.45, "0 to 1.5 eV": 0.63}, "shares_at_the_fermi_level_percent": {"Zr 4d": 63, "Pt 5d": 11, "the rest": 26}, "states_at_the_fermi_level_per_eV_per_atom_of_its_element": {"Zr 4d": 0.94, "Pt 5d": 0.16}}, "structure": {"cell": {"a": 7.591, "c": 3.371}, "sites": [["Mg", "2a", 0, 0, 0], ["Zr", "4h", 0.1674, 0.6674, 0.5], ["Pt", "4g", 0.3673, 0.8673, 0]], "relaxed_in": "r²SCAN", "starting_structure": "a calculated one from the Alexandria database"}, "ground_state": {"method": "r²SCAN", "program": "our DFT code", "energy_above_hull_meV_per_atom": 22, "magnetic_order": "none"}, "notes_on_the_results": {"notes": ["Within 1.5 eV of the Fermi level the density of states, per eV and atom and averaged over about 0.1 eV, is highest (1.01) at +1.30 eV. Within 1.5 eV of the Fermi level it is lowest (0.27) at the lower end of that range."]}, "run_times": {"this_property": ["Our DFT code, r²SCAN single point with density of states (10 atoms, 275 k-points, 1,539-point k-mesh for the density of states): 16 s on 16 vCPUs (AMD EPYC)."]}}